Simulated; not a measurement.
{"formula": "Sr5P3H", "space_group": "P6_3/mcm", "property": "refractive index and optical absorption", "method": {"name": "r²SCAN+rVV10 by independent particles, moved to HSE06's gap, without excitons, local fields, phonons or spin–orbit coupling", "program": "dft", "known_error": "In our tests on 54 crystals with direct gaps over 1.2 eV, it missed the refractive index measured below the gap by 3% on average, while Abbe numbers were about a quarter too high, and absorption near the edge was often only half the measured."}, "notes": ["The onsets share the error of HSE06's gap. In our tests on 150 semiconductors to which it gave 1 to 4 eV, HSE06 missed the measured gap by 0.3 eV on average, and was up to about 1 eV too narrow in ionic ones.", "The remaining notes are on the crystal's structure and ground state.", "The gap in r²SCAN+rVV10 is typically 20 to 30% too narrow, by our tests."], "caution": "Some of these results are doubtful; see the notes after them.", "values": {"refractive_index_at_long_wavelengths": 2.7, "electronic_permittivity": 7.27, "refractive_index_at_589_nm": 3.17, "refractive_index_at_589_nm_by_polarisation": {"across c": 3.13, "along c": 3.27}, "birefringence_at_long_wavelengths": 0.016, "birefringence_at_589_nm": 0.135, "abbe_number": null, "onset_of_direct_absorption_at_1_per_μm_eV": 1.88, "onset_above_band_gap_eV": 0.42, "onset_of_direct_absorption_at_10_per_μm_eV": 2.67, "direct_absorption_at_589_nm_per_μm": 3.0, "efficiency_of_an_ideal_solar_cell_0.5_μm_thick_by_direct_absorption_percent": 20.8}, "structure": {"cell": {"a": 8.74, "c": 6.971}, "sites": [["Sr", "4d", "1/3", "2/3", 0], ["Sr", "6g", 0.2506, 0, 0.25], ["P", "6g", 0.6082, 0, 0.25], ["H", "2b", 0, 0, 0]], "relaxed_in": "r²SCAN+rVV10", "starting_structure": "a guess, made by putting other elements into another crystal's structure, and relaxing or resizing it with learned potentials"}, "ground_state": {"method": "r²SCAN+rVV10", "program": "dft", "energy_above_hull_meV_per_atom": 0, "magnetic_order": "none"}, "notes_on_the_results": {"notes": ["Every transition is moved up by 0.30 eV, which makes the least direct gap 1.56 eV, as in HSE06. The band gap in HSE06 is 1.46 eV, and without phonons nothing is absorbed between the two.", "The transition across r²SCAN+rVV10's least direct gap, at Γ, is weak: its Kane energy 2|p|²/m is 0.55 eV, as a mean over polarisations (0.00 across c and 1.7 along c). The first transition at that point whose mean Kane energy is 1 eV or more lies 0.80 eV higher.", "Direct absorption that is under 1 per μm, but can still matter in a thick piece, begins at the least direct gap of 1.56 eV.", "Some polarisation reaches 1 per μm at 1.66 eV, and at 2.37 eV all of them do, a spread of 0.71 eV. By axis, it is first reached at 2.37 eV across c and 1.66 eV along c.", "Up to 9 eV, the mean ε₂, smoothed by 0.1 eV, has peaks of 11 at 3.2 eV and 10 at 4.2 eV.", "Light of 589 nm lies above the direct gap, so the index there is the real part of a complex one, which we haven't tested and which can change fast with the wavelength. The mean index rises by 0.4536 from 656 to 486 nm, for an Abbe number of 4.8, which doesn't count, since the crystal absorbs at or near those wavelengths.", "Sunlight (AM1.5G) offers 30.5 mA/cm² above the band gap of 1.46 eV, of which a film 500 nm thick on a mirror, with no reflection at its front, absorbs 19.7 by direct transitions. With only the radiative loss of a perfect absorber with that gap, a film's efficiency would be 20.8%."]}, "run_times": {"this_property": ["HSE06 single point with band energies (18 atoms, 36 k-points, bands at 2 k-points): 31 s on 16 vCPUs (Intel Xeon).", "r²SCAN+rVV10 single point with independent-particle optics (18 atoms, 4×4×4 k-mesh, 200 bands, k·p interpolation between the k-points): 3.7 min on 4 vCPUs (Intel Xeon).", "r²SCAN+rVV10 single point with independent-particle optics (18 atoms, 4×4×4 k-mesh, 1 k-point for the optics, 78 empty bands): 58 s on 4 vCPUs (Intel Xeon).", "Together these used 27 vCPU-minutes."]}}